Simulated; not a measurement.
{"formula": "VFePt6", "space_group": "P4/mmm", "property": "plasma frequency and Fermi velocity", "method": {"name": "r²SCAN", "program": "The DFT code and BoltzTraP2 26.3.1", "known_error": "In our tests on 28 metals, its plasma frequencies missed the measured ones by 13% in the median and were mostly too high, most of all in the magnets Fe and FeSn, at 1.7 and 2.6 times the measured."}, "notes": ["BoltzTraP2 interpolated the bands from 405 irreducible k-points. The sums over the Fermi surface are at 300 K, without spin–orbit coupling. The plasma frequency is Drude's, unscreened. All electrons are taken to have one mean free path λ, which isn't calculated. Correlations that make electrons heavier are left out.", "These are the figures of the magnetic order that is given, and can change much with that order.", "The remaining notes are on the crystal's structure and ground state.", "r²SCAN can give a metal moments that are too large, or that the real one lacks, and can choose the wrong order."], "structure": {"cell": {"a": 3.89, "c": 7.784}, "sites": [["V", "1a", 0, 0, 0], ["Fe", "1b", 0, 0, 0.5], ["Pt", "1c", 0.5, 0.5, 0], ["Pt", "1d", 0.5, 0.5, 0.5], ["Pt", "4i", 0, 0.5, 0.2491]], "relaxed_in": "r²SCAN", "starting_structure": "a calculated one from the Alexandria database"}, "values": {"plasma_frequency_eV": 3.98, "rms_fermi_velocity_1e5_m_per_s": 3.6, "resistivity_times_mean_free_path_1e-16_ohm_m2": 12.1, "lowest_plasma_frequency_eV": 3.11, "highest_plasma_frequency_eV": 4.36, "resistivity_times_mean_free_path_along_best_axis_1e-16_ohm_m2": 10.4, "resistivity_times_mean_free_path_along_worst_axis_1e-16_ohm_m2": 18.2, "spin_polarisation_of_current_percent": 9}, "ground_state": {"method": "r²SCAN", "program": "dft", "energy_above_hull_meV_per_atom": 0, "magnetic_order": "ferromagnetic"}, "notes_on_the_results": {"notes": ["The plasma frequency is 4.36 eV in the ab plane and 3.11 along c, with a root mean square of 3.98.", "The resistivity times λ is 10.4 × 10⁻¹⁶ Ω m² in the ab plane and 18.2 along c, with a harmonic mean of 12.1.", "The mean plasma frequency is 2.94 eV for the majority spin and 2.69 eV for the minority spin, which add in squares. In these sums the two spins have 0.35 and 0.34 states per eV and atom, with root-mean-square velocities of 3.75 and 3.44 × 10⁵ m/s. With one relaxation time, the current's spin polarisation is 9%, in favour of the majority spin."]}, "run_times": {"this_property": ["r²SCAN single point with band energies, 5 runs (8 atoms, 784 k-points, spin-polarised): from 14 s (bands at 72 k-points) to 31 s (bands at 320 k-points) on 16 vCPUs (AMD EPYC), summing to 1.8 min.", "BoltzTraP2, band interpolation and Boltzmann transport, 3 runs (8 atoms, 20 bands): from 7 s (72 irreducible k-points) to 10 s (405 irreducible k-points) on 4 vCPUs (AMD EPYC), summing to 25 s.", "Together these used 31 vCPU-minutes."]}}